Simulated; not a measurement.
{"material": "amorphous Ga₀.₈La₀.₂O₁.₀₉N₀.₂₇ on GaN", "family": "amorphous insulators on GaN and silicon carbide", "design": {"channel": "GaN", "host": "Ga", "guest": "La", "share": 0.2, "nitrogen": 0.2}, "what": "one periodic stack of amorphous Ga₀.₈La₀.₂O₁.₀₉N₀.₂₇ and GaN(0001), with two interfaces", "formula": "Ga164La11H18N137O66", "method": "Quenched from the melt with the learned potential PET-MAD, and partly relaxed in r²SCAN with the channel's inner planes held. The barriers use this stack's line-up, HSE06 edges for the channel, and dielectric-dependent PBE0 edges for the vibrating glass. The channel is two mirrored halves, whose backs are capped with hydrogen and face each other across a gap.", "check_against_measurements": {"summary": "Barriers for holes were compared with 18 photoemission values from three groups, mostly of simple oxides on GaN. A change of insulator within one group's values was 0.63 eV off, against 1.03 eV for predicting no change, but among the metal oxides alone it was hardly better than predicting no change. Barriers for electrons failed the same check (1.6 eV off, no better than no change), and oxynitrides, the interface's own dipole and the other properties are unchecked.", "properties": {"barrier for holes": {"bar": "missed, with an error in a change of 0.63 eV, where 0.5 was allowed and predicting no change gives 1.03", "least_change_taken_as_resolved": "0.65 eV"}}, "failed": {"barrier for electrons": "an error in a change of 1.63 eV, against a bar of 0.50 and 1.60 for predicting no change"}}, "known_limit": "Against 12 measured cases on GaN and SiC, ten of this method's conduction edges were within about 0.8 eV, as often high as low. MgO's was about 3 eV too low, and that of an oxide of Al and Ti 1.5 eV too high. So a change in the barrier for electrons between insulators was no better than predicting none.", "caveats": ["By our own rule, a cell is partly crystallised if its cations' strongest Bragg peak is over half a perfect crystal's. Glassy ones have 0.15 to 0.4 of it, and some lie between.", "The hybrid's gaps of these glasses can miss those of real films by about 2 eV either way. Silica's is 9.9 eV against a measured 8.9 (Afanas'ev and Stesmans, 2000), and MgO's barriers on GaN are 2.3 eV for holes and 0.1 for electrons, against a measured 1.2 and 2.8 (Supardan and colleagues, 2019)."], "against_photoemission": "This very pair wasn't compared. In the check's Ga₂O₃ on GaN, the insulator's conduction edge over the channel's valence edge is 0.38 eV below one group's measured value, and the barrier for holes is within 0.1 eV of one group's measured value. Nitrogen moves the valence edge, and this design may miss by another amount.", "quench_ps": 13.8, "partly_crystallised": false, "strongest_bragg_peak_of_the_cations": 0.297, "barriers_ev": {"electrons": 1.209, "holes": -0.383}, "r2scan_gap_at_one_k_point_ev": 0.969, "largest_force_left_ev_angstrom": 0.093, "structure_from_learned_potential": {"lattice_angstrom": [[9.567, 5.524, 0.0], [-9.567, 5.524, 0.0], [0.0, 0.0, 48.08]], "sites_fractional": [["Ga", 0.9967, 0.4992, 0.5838], ["Ga", 0.1628, 0.8326, 0.5813], ["Ga", 0.0001, 0.0046, 0.5835], ["Ga", 0.1643, 0.3305, 0.5831], ["Ga", 0.3355, 0.6598, 0.5842], ["Ga", 0.3349, 0.1655, 0.5827], ["Ga", 0.5023, 0.4987, 0.5811], ["Ga", 0.6702, 0.8329, 0.5836], ["Ga", 0.4971, 0.9937, 0.5834], ["Ga", 0.6675, 0.3327, 0.5824], ["Ga", 0.83, 0.6646, 0.5814], ["Ga", 0.836, 0.1667, 0.5843], ["N", 0.1687, 0.6652, 0.5719], ["N", 0.3331, 0.9979, 0.5698], ["N", 0.1687, 0.1669, 0.5703], ["N", 0.3325, 0.4952, 0.57], ["N", 0.5, 0.8284, 0.5709], ["N", 0.5, 0.3309, 0.5693], ["N", 0.6659, 0.6665, 0.569], ["N", 0.8327, 0.0004, 0.57], ["N", 0.6655, 0.1624, 0.5714], ["N", 0.8334, 0.5002, 0.5695], ["N", 0.9962, 0.8336, 0.5696], ["N", 0.9999, 0.3344, 0.5701], ["Ga", 0.1671, 0.6659, 0.5299], ["Ga", 0.3338, 0.0002, 0.5292], ["Ga", 0.1669, 0.1667, 0.5294], ["Ga", 0.3329, 0.4993, 0.5293], ["Ga", 0.5002, 0.8325, 0.5298], ["Ga", 0.4999, 0.3328, 0.5289], ["Ga", 0.6667, 0.6672, 0.5288], ["Ga", 0.8333, 0.0002, 0.5295], ["Ga", 0.6669, 0.1658, 0.5299], ["Ga", 0.8336, 0.5, 0.529], ["Ga", 0.9992, 0.8338, 0.5291], ["Ga", 0.9997, 0.3332, 0.5296], ["N", 0.0, 0.5, 0.5162], ["N", 0.1667, 0.8333, 0.5162], ["N", 0.0, 0.0, 0.5162], ["N", 0.1667, 0.3333, 0.5162], ["N", 0.3333, 0.6667, 0.5162], ["N", 0.3333, 0.1667, 0.5162], ["N", 0.5, 0.5, 0.5162], ["N", 0.6667, 0.8333, 0.5162], ["N", 0.5, 0.0, 0.5162], ["N", 0.6667, 0.3333, 0.5162], ["N", 0.8333, 0.6667, 0.5162], ["N", 0.8333, 0.1667, 0.5162], ["Ga", 0.0, 0.5, 0.4755], ["Ga", 0.1667, 0.8333, 0.4755], ["Ga", 0.0, 0.0, 0.4755], ["Ga", 0.1667, 0.3333, 0.4755], ["Ga", 0.3333, 0.6667, 0.4755], ["Ga", 0.3333, 0.1667, 0.4755], ["Ga", 0.5, 0.5, 0.4755], ["Ga", 0.6667, 0.8333, 0.4755], ["Ga", 0.5, 0.0, 0.4755], ["Ga", 0.6667, 0.3333, 0.4755], ["Ga", 0.8333, 0.6667, 0.4755], ["Ga", 0.8333, 0.1667, 0.4755], ["N", 0.1667, 0.6667, 0.4622], ["N", 0.3333, 1.0, 0.4622], ["N", 0.1667, 0.1667, 0.4622], ["N", 0.3333, 0.5, 0.4622], ["N", 0.5, 0.8333, 0.4622], ["N", 0.5, 0.3333, 0.4622], ["N", 0.6667, 0.6667, 0.4622], ["N", 0.8333, 1.0, 0.4622], ["N", 0.6667, 0.1667, 0.4622], ["N", 0.8333, 0.5, 0.4622], ["N", 0.0, 0.8333, 0.4622], ["N", 1.0, 0.3333, 0.4622], ["Ga", 0.1667, 0.6667, 0.4215], ["Ga", 0.3333, 1.0, 0.4215], ["Ga", 0.1667, 0.1667, 0.4215], ["Ga", 0.3333, 0.5, 0.4215], ["Ga", 0.5, 0.8333, 0.4215], ["Ga", 0.5, 0.3333, 0.4215], ["Ga", 0.6667, 0.6667, 0.4215], ["Ga", 0.8333, 1.0, 0.4215], ["Ga", 0.6667, 0.1667, 0.4215], ["Ga", 0.8333, 0.5, 0.4215], ["Ga", 0.0, 0.8333, 0.4215], ["Ga", 1.0, 0.3333, 0.4215], ["N", 0.0, 0.5, 0.4082], ["N", 0.1667, 0.8333, 0.4082], ["N", 0.0, 0.0, 0.4082], ["N", 0.1667, 0.3333, 0.4082], ["N", 0.3333, 0.6667, 0.4082], ["N", 0.3333, 0.1667, 0.4082], ["N", 0.5, 0.5, 0.4082], ["N", 0.6667, 0.8333, 0.4082], ["N", 0.5, 0.0, 0.4082], ["N", 0.6667, 0.3333, 0.4082], ["N", 0.8333, 0.6667, 0.4082], ["N", 0.8333, 0.1667, 0.4082], ["Ga", 0.0, 0.5, 0.3675], ["Ga", 0.1667, 0.8333, 0.3675], ["Ga", 0.0, 0.0, 0.3675], ["Ga", 0.1667, 0.3333, 0.3675], ["Ga", 0.3333, 0.6667, 0.3675], ["Ga", 0.3333, 0.1667, 0.3675], ["Ga", 0.5, 0.5, 0.3675], ["Ga", 0.6667, 0.8333, 0.3675], ["Ga", 0.5, 0.0, 0.3675], ["Ga", 0.6667, 0.3333, 0.3675], ["Ga", 0.8333, 0.6667, 0.3675], ["Ga", 0.8333, 0.1667, 0.3675], ["N", 0.1667, 0.6667, 0.3542], ["N", 0.3333, 1.0, 0.3542], ["N", 0.1667, 0.1667, 0.3542], ["N", 0.3333, 0.5, 0.3542], ["N", 0.5, 0.8333, 0.3542], ["N", 0.5, 0.3333, 0.3542], ["N", 0.6667, 0.6667, 0.3542], ["N", 0.8333, 1.0, 0.3542], ["N", 0.6667, 0.1667, 0.3542], ["N", 0.8333, 0.5, 0.3542], ["N", 0.0, 0.8333, 0.3542], ["N", 1.0, 0.3333, 0.3542], ["H", 0.3333, 1.0, 0.333], ["H", 0.1667, 0.1667, 0.333], ["H", 0.3333, 0.5, 0.333], ["H", 0.5, 0.8333, 0.333], ["H", 0.6667, 0.6667, 0.333], ["H", 0.6667, 0.1667, 0.333], ["H", 0.8333, 0.5, 0.333], ["H", 0.0, 0.8333, 0.333], ["H", 1.0, 0.3333, 0.333], ["Ga", 0.999, 0.4972, 0.0028], ["Ga", 0.166, 0.8332, 0.0033], ["Ga", 0.9978, 0.9972, 0.0001], ["Ga", 0.169, 0.3308, 0.9991], ["Ga", 0.3366, 0.6658, 0.9986], ["Ga", 0.3284, 0.1582, 0.001], ["Ga", 0.5014, 0.4957, 0.0002], ["Ga", 0.6638, 0.8287, 0.9996], ["Ga", 0.5011, 0.9991, 0.0037], ["Ga", 0.6676, 0.3283, 0.0008], ["Ga", 0.8311, 0.6627, 0.001], ["Ga", 0.8328, 0.1619, 0.9992], ["N", 0.1702, 0.666, 0.0134], ["N", 0.3315, 0.9976, 0.0152], ["N", 0.1638, 0.1635, 0.0135], ["N", 0.3355, 0.4983, 0.0124], ["N", 0.4989, 0.8299, 0.014], ["N", 0.498, 0.3273, 0.0124], ["N", 0.6646, 0.6607, 0.0134], ["N", 0.8319, 0.9965, 0.013], ["N", 0.6717, 0.1669, 0.0143], ["N", 0.8305, 0.4967, 0.0144], ["N", 0.9957, 0.8301, 0.0138], ["N", 0.0011, 0.3287, 0.0124], ["Ga", 0.1683, 0.6667, 0.0543], ["Ga", 0.3332, 0.0002, 0.0553], ["Ga", 0.166, 0.1664, 0.0541], ["Ga", 0.3336, 0.5, 0.0536], ["Ga", 0.4999, 0.832, 0.0543], ["Ga", 0.4999, 0.3328, 0.0539], ["Ga", 0.6664, 0.6661, 0.0542], ["Ga", 0.833, 0.9996, 0.0538], ["Ga", 0.6684, 0.1674, 0.0546], ["Ga", 0.8327, 0.4997, 0.0547], ["Ga", 0.9989, 0.8332, 0.0545], ["Ga", 0.0001, 0.3317, 0.0538], ["N", 0.0, 0.5, 0.0673], ["N", 0.1667, 0.8333, 0.0673], ["N", 0.0, 0.0, 0.0673], ["N", 0.1667, 0.3333, 0.0673], ["N", 0.3333, 0.6667, 0.0673], ["N", 0.3333, 0.1667, 0.0673], ["N", 0.5, 0.5, 0.0673], ["N", 0.6667, 0.8333, 0.0673], ["N", 0.5, 0.0, 0.0673], ["N", 0.6667, 0.3333, 0.0673], ["N", 0.8333, 0.6667, 0.0673], ["N", 0.8333, 0.1667, 0.0673], ["Ga", 0.0, 0.5, 0.108], ["Ga", 0.1667, 0.8333, 0.108], ["Ga", 0.0, 0.0, 0.108], ["Ga", 0.1667, 0.3333, 0.108], ["Ga", 0.3333, 0.6667, 0.108], ["Ga", 0.3333, 0.1667, 0.108], ["Ga", 0.5, 0.5, 0.108], ["Ga", 0.6667, 0.8333, 0.108], ["Ga", 0.5, 0.0, 0.108], ["Ga", 0.6667, 0.3333, 0.108], ["Ga", 0.8333, 0.6667, 0.108], ["Ga", 0.8333, 0.1667, 0.108], ["N", 0.1667, 0.6667, 0.1213], ["N", 0.3333, 1.0, 0.1213], ["N", 0.1667, 0.1667, 0.1213], ["N", 0.3333, 0.5, 0.1213], ["N", 0.5, 0.8333, 0.1213], ["N", 0.5, 0.3333, 0.1213], ["N", 0.6667, 0.6667, 0.1213], ["N", 0.8333, 1.0, 0.1213], ["N", 0.6667, 0.1667, 0.1213], ["N", 0.8333, 0.5, 0.1213], ["N", 0.0, 0.8333, 0.1213], ["N", 1.0, 0.3333, 0.1213], ["Ga", 0.1667, 0.6667, 0.1621], ["Ga", 0.3333, 1.0, 0.1621], ["Ga", 0.1667, 0.1667, 0.1621], ["Ga", 0.3333, 0.5, 0.1621], ["Ga", 0.5, 0.8333, 0.1621], ["Ga", 0.5, 0.3333, 0.1621], ["Ga", 0.6667, 0.6667, 0.1621], ["Ga", 0.8333, 1.0, 0.1621], ["Ga", 0.6667, 0.1667, 0.1621], ["Ga", 0.8333, 0.5, 0.1621], ["Ga", 0.0, 0.8333, 0.1621], ["Ga", 1.0, 0.3333, 0.1621], ["N", 0.0, 0.5, 0.1754], ["N", 0.1667, 0.8333, 0.1754], ["N", 0.0, 0.0, 0.1754], ["N", 0.1667, 0.3333, 0.1754], ["N", 0.3333, 0.6667, 0.1754], ["N", 0.3333, 0.1667, 0.1754], ["N", 0.5, 0.5, 0.1754], ["N", 0.6667, 0.8333, 0.1754], ["N", 0.5, 0.0, 0.1754], ["N", 0.6667, 0.3333, 0.1754], ["N", 0.8333, 0.6667, 0.1754], ["N", 0.8333, 0.1667, 0.1754], ["Ga", 0.0, 0.5, 0.2161], ["Ga", 0.1667, 0.8333, 0.2161], ["Ga", 0.0, 0.0, 0.2161], ["Ga", 0.1667, 0.3333, 0.2161], ["Ga", 0.3333, 0.6667, 0.2161], ["Ga", 0.3333, 0.1667, 0.2161], ["Ga", 0.5, 0.5, 0.2161], ["Ga", 0.6667, 0.8333, 0.2161], ["Ga", 0.5, 0.0, 0.2161], ["Ga", 0.6667, 0.3333, 0.2161], ["Ga", 0.8333, 0.6667, 0.2161], ["Ga", 0.8333, 0.1667, 0.2161], ["N", 0.1667, 0.6667, 0.2294], ["N", 0.3333, 1.0, 0.2294], ["N", 0.1667, 0.1667, 0.2294], ["N", 0.3333, 0.5, 0.2294], ["N", 0.5, 0.8333, 0.2294], ["N", 0.5, 0.3333, 0.2294], ["N", 0.6667, 0.6667, 0.2294], ["N", 0.8333, 1.0, 0.2294], ["N", 0.6667, 0.1667, 0.2294], ["N", 0.8333, 0.5, 0.2294], ["N", 0.0, 0.8333, 0.2294], ["N", 1.0, 0.3333, 0.2294], ["H", 0.3333, 1.0, 0.2506], ["H", 0.1667, 0.1667, 0.2506], ["H", 0.3333, 0.5, 0.2506], ["H", 0.5, 0.8333, 0.2506], ["H", 0.6667, 0.6667, 0.2506], ["H", 0.6667, 0.1667, 0.2506], ["H", 0.8333, 0.5, 0.2506], ["H", 0.0, 0.8333, 0.2506], ["H", 1.0, 0.3333, 0.2506], ["La", 0.4977, 0.4287, 0.8772], ["Ga", 0.3014, 0.4676, 0.6447], ["O", 0.4515, 0.6402, 0.7197], ["La", 0.1733, 0.1435, 0.668], ["N", 0.2643, 0.7822, 0.663], ["O", 0.8492, 0.3127, 0.665], ["Ga", 0.6354, 0.2094, 0.7737], ["Ga", 0.823, 0.5795, 0.873], ["O", 0.1328, 0.7877, 0.7077], ["O", 0.9928, 0.994, 0.9603], ["O", 0.928, 0.7652, 0.7844], ["O", 0.3172, 0.0533, 0.6708], ["O", 0.9006, 0.7684, 0.7253], ["La", 0.7429, 0.3142, 0.7084], ["Ga", 0.8394, 0.8158, 0.7564], ["O", 0.5878, 0.774, 0.8204], ["Ga", 0.4374, 0.9495, 0.7486], ["Ga", 0.6843, 0.4829, 0.944], ["N", 0.5091, 0.6686, 0.9033], ["O", 0.1917, 0.3402, 0.9603], ["O", 0.5261, 0.3707, 0.7235], ["Ga", 0.1454, 0.9917, 0.9431], ["Ga", 0.5005, 0.6873, 0.7565], ["O", 0.8638, 0.1728, 0.6222], ["N", 0.6673, 0.8162, 0.9613], ["O", 0.1559, 0.3341, 0.622], ["O", 0.3662, 0.3298, 0.7683], ["O", 0.1785, 0.8803, 0.8502], ["O", 0.996, 0.5085, 0.9652], ["La", 0.7095, 0.6442, 0.8147], ["O", 0.1009, 0.6687, 0.8044], ["N", 0.5926, 0.0662, 0.9116], ["La", 0.8015, 0.0128, 0.659], ["O", 0.7393, 0.9323, 0.7109], ["Ga", 0.6403, 0.482, 0.7565], ["O", 0.4284, 0.1809, 0.8615], ["Ga", 0.9964, 0.3453, 0.6394], ["O", 0.3568, 0.1636, 0.6216], ["N", 0.6633, 0.6569, 0.6786], ["O", 0.4648, 0.0018, 0.7127], ["Ga", 0.4136, 0.6035, 0.8196], ["N", 0.1235, 0.3338, 0.7392], ["Ga", 0.3309, 0.3143, 0.9458], ["O", 0.9718, 0.4841, 0.6222], ["Ga", 0.2739, 0.7156, 0.7904], ["O", 0.9119, 0.0852, 0.8251], ["O", 0.0006, 0.5909, 0.8734], ["La", 0.3678, 0.8735, 0.9322], ["Ga", 0.59, 0.7674, 0.6982], ["O", 0.5101, 0.4811, 0.9579], ["La", 0.3447, 0.2255, 0.8128], ["N", 0.3405, 0.5877, 0.7828], ["N", 0.1945, 0.9587, 0.9075], ["O", 0.6305, 0.3848, 0.6695], ["Ga", 0.9988, 0.5555, 0.834], ["O", 0.9285, 0.2593, 0.8934], ["La", 0.4609, 0.9942, 0.856], ["Ga", 0.7597, 0.0916, 0.8941], ["Ga", 0.8176, 0.9667, 0.9441], ["Ga", 0.8569, 0.7243, 0.6895], ["O", 0.435, 0.1147, 0.7622], ["O", 0.2068, 0.1246, 0.7197], ["Ga", 0.5336, 0.4644, 0.6899], ["O", 0.2967, 0.1458, 0.9624], ["N", 0.7379, 0.1857, 0.7459], ["Ga", 0.1414, 0.7813, 0.8843], ["Ga", 0.0512, 0.1433, 0.731], ["O", 0.2833, 0.5685, 0.8466], ["Ga", 0.0961, 0.6462, 0.6807], ["Ga", 0.8076, 0.4422, 0.6466], ["Ga", 0.0936, 0.3845, 0.7046], ["O", 0.6954, 0.0522, 0.8582], ["N", 0.6532, 0.6582, 0.7646], ["O", 0.3553, 0.6715, 0.9596], ["Ga", 0.3675, 0.215, 0.7404], ["N", 0.8953, 0.3619, 0.8291], ["Ga", 0.3416, 0.6297, 0.8831], ["O", 0.1448, 0.8565, 0.6195], ["Ga", 0.0104, 0.6671, 0.95], ["Ga", 0.7236, 0.3544, 0.821], ["Ga", 0.264, 0.1163, 0.8838], ["Ga", 0.5141, 0.6802, 0.9427], ["Ga", 0.5697, 0.9167, 0.8019], ["O", 0.9117, 0.6694, 0.8344], ["N", 0.3781, 0.376, 0.6654], ["O", 0.5642, 0.855, 0.6678], ["O", 0.4562, 0.9516, 0.6216], ["Ga", 0.0672, 0.8306, 0.8166], ["O", 0.2183, 0.4581, 0.897], ["O", 0.2163, 0.2132, 0.8595], ["O", 0.7924, 0.4889, 0.7393], ["N", 0.9155, 0.0186, 0.7589], ["Ga", 0.3063, 0.9089, 0.6935], ["O", 0.6628, 0.3487, 0.6202], ["O", 0.8355, 0.6415, 0.9611], ["Ga", 0.6966, 0.7929, 0.892], ["O", 0.0034, 0.0094, 0.6219], ["O", 0.7136, 0.4989, 0.9073], ["La", 0.0535, 0.4046, 0.9282], ["O", 0.8264, 0.6756, 0.6211], ["O", 0.4675, 0.4742, 0.8292], ["O", 0.7324, 0.6863, 0.8685], ["O", 0.9146, 0.6111, 0.6691], ["O", 0.952, 0.8881, 0.6688], ["O", 0.4986, 0.0286, 0.9669], ["O", 0.109, 0.6737, 0.92], ["O", 0.3527, 0.2743, 0.911], ["Ga", 0.0128, 0.089, 0.7947], ["O", 0.3603, 0.6335, 0.6233], ["La", 0.0209, 0.6633, 0.7474], ["Ga", 0.7969, 0.157, 0.8274], ["O", 0.1542, 0.279, 0.8013], ["O", 0.6818, 0.8251, 0.6221], ["Ga", 0.2361, 0.3962, 0.7699], ["O", 0.0025, 0.1788, 0.6933], ["N", 0.8218, 0.9642, 0.9057], ["O", 0.0213, 0.5026, 0.7082], ["O", 0.8169, 0.145, 0.9596], ["O", 0.323, 0.7877, 0.8853], ["N", 0.5645, 0.8866, 0.7629], ["Ga", 0.6608, 0.6634, 0.6378], ["Ga", 0.4154, 0.7917, 0.6449], ["Ga", 0.4992, 0.3323, 0.639], ["N", 0.6292, 0.1165, 0.8089], ["O", 0.1498, 0.8426, 0.9643], ["La", 0.088, 0.3147, 0.8549], ["O", 0.686, 0.4345, 0.8512], ["N", 0.6323, 0.3717, 0.7899], ["O", 0.1279, 0.0141, 0.805], ["Ga", 0.652, 0.1522, 0.9455], ["O", 0.1489, 0.4484, 0.6672], ["O", 0.523, 0.5018, 0.62], ["Ga", 0.7419, 0.0207, 0.7448], ["Ga", 0.3135, 0.9733, 0.6372], ["Ga", 0.9812, 0.84, 0.6336], ["O", 0.672, 0.3247, 0.961], ["O", 0.3892, 0.8477, 0.8154], ["O", 0.2661, 0.8024, 0.7587]]}, "structure_after_r2scan": {"lattice_angstrom": [[9.567, 5.524, 0.0], [-9.567, 5.524, 0.0], [0.0, 0.0, 48.08]], "sites_fractional": [["Ga", 0.9966, 0.5015, 0.5839], ["Ga", 0.1625, 0.8351, 0.5817], ["Ga", 0.001, 0.007, 0.5836], ["Ga", 0.1644, 0.3331, 0.5833], ["Ga", 0.3361, 0.6626, 0.5845], ["Ga", 0.3353, 0.1681, 0.5829], ["Ga", 0.5033, 0.5018, 0.5815], ["Ga", 0.6707, 0.8359, 0.5838], ["Ga", 0.4965, 0.9959, 0.5837], ["Ga", 0.6675, 0.3349, 0.5827], ["Ga", 0.8298, 0.6671, 0.5819], ["Ga", 0.8365, 0.1692, 0.5847], ["N", 0.1691, 0.6678, 0.5718], ["N", 0.3326, 0.0, 0.5697], ["N", 0.1693, 0.1698, 0.5701], ["N", 0.3332, 0.498, 0.5701], ["N", 0.5003, 0.831, 0.5708], ["N", 0.5005, 0.3337, 0.5692], ["N", 0.6664, 0.6694, 0.569], ["N", 0.8336, 0.0032, 0.57], ["N", 0.6655, 0.1645, 0.5714], ["N", 0.8334, 0.5027, 0.5694], ["N", 0.9962, 0.8353, 0.5695], ["N", 0.0, 0.3367, 0.57], ["Ga", 0.1672, 0.6664, 0.5302], ["Ga", 0.3337, 0.0004, 0.5294], ["Ga", 0.1671, 0.1671, 0.5297], ["Ga", 0.3329, 0.4996, 0.5296], ["Ga", 0.5002, 0.8329, 0.53], ["Ga", 0.5, 0.3332, 0.5292], ["Ga", 0.6669, 0.6676, 0.529], ["Ga", 0.8333, 0.0005, 0.5298], ["Ga", 0.6668, 0.166, 0.5303], ["Ga", 0.8336, 0.5005, 0.5293], ["Ga", 0.9991, 0.8339, 0.5293], ["Ga", 0.9997, 0.3335, 0.5298], ["N", 0.0, 0.5, 0.5162], ["N", 0.1667, 0.8333, 0.5162], ["N", 0.0, 0.0, 0.5162], ["N", 0.1667, 0.3333, 0.5162], ["N", 0.3333, 0.6667, 0.5162], ["N", 0.3333, 0.1667, 0.5162], ["N", 0.5, 0.5, 0.5162], ["N", 0.6667, 0.8333, 0.5162], ["N", 0.5, 0.0, 0.5162], ["N", 0.6667, 0.3333, 0.5162], ["N", 0.8333, 0.6667, 0.5162], ["N", 0.8333, 0.1667, 0.5162], ["Ga", 0.0, 0.5, 0.4755], ["Ga", 0.1667, 0.8333, 0.4755], ["Ga", 0.0, 0.0, 0.4755], ["Ga", 0.1667, 0.3333, 0.4755], ["Ga", 0.3333, 0.6667, 0.4755], ["Ga", 0.3333, 0.1667, 0.4755], ["Ga", 0.5, 0.5, 0.4755], ["Ga", 0.6667, 0.8333, 0.4755], ["Ga", 0.5, 0.0, 0.4755], ["Ga", 0.6667, 0.3333, 0.4755], ["Ga", 0.8333, 0.6667, 0.4755], ["Ga", 0.8333, 0.1667, 0.4755], ["N", 0.1667, 0.6667, 0.4622], ["N", 0.3333, 1.0, 0.4622], ["N", 0.1667, 0.1667, 0.4622], ["N", 0.3333, 0.5, 0.4622], ["N", 0.5, 0.8333, 0.4622], ["N", 0.5, 0.3333, 0.4622], ["N", 0.6667, 0.6667, 0.4622], ["N", 0.8333, 1.0, 0.4622], ["N", 0.6667, 0.1667, 0.4622], ["N", 0.8333, 0.5, 0.4622], ["N", 0.0, 0.8333, 0.4622], ["N", 1.0, 0.3333, 0.4622], ["Ga", 0.1667, 0.6667, 0.4215], ["Ga", 0.3333, 1.0, 0.4215], ["Ga", 0.1667, 0.1667, 0.4215], ["Ga", 0.3333, 0.5, 0.4215], ["Ga", 0.5, 0.8333, 0.4215], ["Ga", 0.5, 0.3333, 0.4215], ["Ga", 0.6667, 0.6667, 0.4215], ["Ga", 0.8333, 1.0, 0.4215], ["Ga", 0.6667, 0.1667, 0.4215], ["Ga", 0.8333, 0.5, 0.4215], ["Ga", 0.0, 0.8333, 0.4215], ["Ga", 1.0, 0.3333, 0.4215], ["N", 0.0, 0.5, 0.4082], ["N", 0.1667, 0.8333, 0.4082], ["N", 0.0, 0.0, 0.4082], ["N", 0.1667, 0.3333, 0.4082], ["N", 0.3333, 0.6667, 0.4082], ["N", 0.3333, 0.1667, 0.4082], ["N", 0.5, 0.5, 0.4082], ["N", 0.6667, 0.8333, 0.4082], ["N", 0.5, 0.0, 0.4082], ["N", 0.6667, 0.3333, 0.4082], ["N", 0.8333, 0.6667, 0.4082], ["N", 0.8333, 0.1667, 0.4082], ["Ga", 0.0, 0.5, 0.3675], ["Ga", 0.1667, 0.8333, 0.3675], ["Ga", 0.0, 0.0, 0.3675], ["Ga", 0.1667, 0.3333, 0.3675], ["Ga", 0.3333, 0.6667, 0.3675], ["Ga", 0.3333, 0.1667, 0.3675], ["Ga", 0.5, 0.5, 0.3675], ["Ga", 0.6667, 0.8333, 0.3675], ["Ga", 0.5, 0.0, 0.3675], ["Ga", 0.6667, 0.3333, 0.3675], ["Ga", 0.8333, 0.6667, 0.3675], ["Ga", 0.8333, 0.1667, 0.3675], ["N", 0.1667, 0.6667, 0.3542], ["N", 0.3333, 1.0, 0.3542], ["N", 0.1667, 0.1667, 0.3542], ["N", 0.3333, 0.5, 0.3542], ["N", 0.5, 0.8333, 0.3542], ["N", 0.5, 0.3333, 0.3542], ["N", 0.6667, 0.6667, 0.3542], ["N", 0.8333, 1.0, 0.3542], ["N", 0.6667, 0.1667, 0.3542], ["N", 0.8333, 0.5, 0.3542], ["N", 0.0, 0.8333, 0.3542], ["N", 1.0, 0.3333, 0.3542], ["H", 0.3333, 1.0, 0.333], ["H", 0.1667, 0.1667, 0.333], ["H", 0.3333, 0.5, 0.333], ["H", 0.5, 0.8333, 0.333], ["H", 0.6667, 0.6667, 0.333], ["H", 0.6667, 0.1667, 0.333], ["H", 0.8333, 0.5, 0.333], ["H", 0.0, 0.8333, 0.333], ["H", 1.0, 0.3333, 0.333], ["Ga", 0.9991, 0.4986, 0.0022], ["Ga", 0.1668, 0.8358, 0.0024], ["Ga", 0.9989, 0.0002, 0.9995], ["Ga", 0.1699, 0.3333, 0.9993], ["Ga", 0.3367, 0.6683, 0.9984], ["Ga", 0.3295, 0.1603, 0.0009], ["Ga", 0.5025, 0.4988, 0.0001], ["Ga", 0.6654, 0.8312, 0.9991], ["Ga", 0.5019, 0.0009, 0.003], ["Ga", 0.6679, 0.3309, 0.0002], ["Ga", 0.8325, 0.6654, 0.0004], ["Ga", 0.8331, 0.1641, 0.9988], ["N", 0.17, 0.6682, 0.0133], ["N", 0.3325, 0.9991, 0.0149], ["N", 0.1648, 0.1654, 0.0136], ["N", 0.3367, 0.5012, 0.0126], ["N", 0.5002, 0.8322, 0.0139], ["N", 0.4987, 0.3296, 0.0126], ["N", 0.6665, 0.6634, 0.0134], ["N", 0.8332, 0.9991, 0.013], ["N", 0.6719, 0.1692, 0.0141], ["N", 0.8312, 0.4987, 0.0142], ["N", 0.9969, 0.8328, 0.0136], ["N", 0.0015, 0.3306, 0.0125], ["Ga", 0.1683, 0.6672, 0.054], ["Ga", 0.3332, 0.0002, 0.0549], ["Ga", 0.1659, 0.1665, 0.0539], ["Ga", 0.3338, 0.5005, 0.0535], ["Ga", 0.5, 0.8324, 0.054], ["Ga", 0.5, 0.333, 0.0537], ["Ga", 0.6667, 0.6664, 0.0539], ["Ga", 0.8332, 0.9999, 0.0535], ["Ga", 0.6684, 0.1677, 0.0543], ["Ga", 0.8326, 0.4999, 0.0543], ["Ga", 0.9989, 0.8335, 0.0541], ["Ga", 0.0001, 0.332, 0.0536], ["N", 0.0, 0.5, 0.0673], ["N", 0.1667, 0.8333, 0.0673], ["N", 0.0, 0.0, 0.0673], ["N", 0.1667, 0.3333, 0.0673], ["N", 0.3333, 0.6667, 0.0673], ["N", 0.3333, 0.1667, 0.0673], ["N", 0.5, 0.5, 0.0673], ["N", 0.6667, 0.8333, 0.0673], ["N", 0.5, 0.0, 0.0673], ["N", 0.6667, 0.3333, 0.0673], ["N", 0.8333, 0.6667, 0.0673], ["N", 0.8333, 0.1667, 0.0673], ["Ga", 0.0, 0.5, 0.108], ["Ga", 0.1667, 0.8333, 0.108], ["Ga", 0.0, 0.0, 0.108], ["Ga", 0.1667, 0.3333, 0.108], ["Ga", 0.3333, 0.6667, 0.108], ["Ga", 0.3333, 0.1667, 0.108], ["Ga", 0.5, 0.5, 0.108], ["Ga", 0.6667, 0.8333, 0.108], ["Ga", 0.5, 0.0, 0.108], ["Ga", 0.6667, 0.3333, 0.108], ["Ga", 0.8333, 0.6667, 0.108], ["Ga", 0.8333, 0.1667, 0.108], ["N", 0.1667, 0.6667, 0.1213], ["N", 0.3333, 1.0, 0.1213], ["N", 0.1667, 0.1667, 0.1213], ["N", 0.3333, 0.5, 0.1213], ["N", 0.5, 0.8333, 0.1213], ["N", 0.5, 0.3333, 0.1213], ["N", 0.6667, 0.6667, 0.1213], ["N", 0.8333, 1.0, 0.1213], ["N", 0.6667, 0.1667, 0.1213], ["N", 0.8333, 0.5, 0.1213], ["N", 0.0, 0.8333, 0.1213], ["N", 1.0, 0.3333, 0.1213], ["Ga", 0.1667, 0.6667, 0.1621], ["Ga", 0.3333, 1.0, 0.1621], ["Ga", 0.1667, 0.1667, 0.1621], ["Ga", 0.3333, 0.5, 0.1621], ["Ga", 0.5, 0.8333, 0.1621], ["Ga", 0.5, 0.3333, 0.1621], ["Ga", 0.6667, 0.6667, 0.1621], ["Ga", 0.8333, 1.0, 0.1621], ["Ga", 0.6667, 0.1667, 0.1621], ["Ga", 0.8333, 0.5, 0.1621], ["Ga", 0.0, 0.8333, 0.1621], ["Ga", 1.0, 0.3333, 0.1621], ["N", 0.0, 0.5, 0.1754], ["N", 0.1667, 0.8333, 0.1754], ["N", 0.0, 0.0, 0.1754], ["N", 0.1667, 0.3333, 0.1754], ["N", 0.3333, 0.6667, 0.1754], ["N", 0.3333, 0.1667, 0.1754], ["N", 0.5, 0.5, 0.1754], ["N", 0.6667, 0.8333, 0.1754], ["N", 0.5, 0.0, 0.1754], ["N", 0.6667, 0.3333, 0.1754], ["N", 0.8333, 0.6667, 0.1754], ["N", 0.8333, 0.1667, 0.1754], ["Ga", 0.0, 0.5, 0.2161], ["Ga", 0.1667, 0.8333, 0.2161], ["Ga", 0.0, 0.0, 0.2161], ["Ga", 0.1667, 0.3333, 0.2161], ["Ga", 0.3333, 0.6667, 0.2161], ["Ga", 0.3333, 0.1667, 0.2161], ["Ga", 0.5, 0.5, 0.2161], ["Ga", 0.6667, 0.8333, 0.2161], ["Ga", 0.5, 0.0, 0.2161], ["Ga", 0.6667, 0.3333, 0.2161], ["Ga", 0.8333, 0.6667, 0.2161], ["Ga", 0.8333, 0.1667, 0.2161], ["N", 0.1667, 0.6667, 0.2294], ["N", 0.3333, 1.0, 0.2294], ["N", 0.1667, 0.1667, 0.2294], ["N", 0.3333, 0.5, 0.2294], ["N", 0.5, 0.8333, 0.2294], ["N", 0.5, 0.3333, 0.2294], ["N", 0.6667, 0.6667, 0.2294], ["N", 0.8333, 1.0, 0.2294], ["N", 0.6667, 0.1667, 0.2294], ["N", 0.8333, 0.5, 0.2294], ["N", 0.0, 0.8333, 0.2294], ["N", 1.0, 0.3333, 0.2294], ["H", 0.3333, 1.0, 0.2506], ["H", 0.1667, 0.1667, 0.2506], ["H", 0.3333, 0.5, 0.2506], ["H", 0.5, 0.8333, 0.2506], ["H", 0.6667, 0.6667, 0.2506], ["H", 0.6667, 0.1667, 0.2506], ["H", 0.8333, 0.5, 0.2506], ["H", 0.0, 0.8333, 0.2506], ["H", 1.0, 0.3333, 0.2506], ["La", 0.4741, 0.4166, 0.877], ["Ga", 0.2992, 0.4729, 0.645], ["O", 0.442, 0.6596, 0.7201], ["La", 0.1701, 0.1486, 0.6685], ["N", 0.2639, 0.7941, 0.6629], ["O", 0.8484, 0.3215, 0.6651], ["Ga", 0.6339, 0.2275, 0.7735], ["Ga", 0.8073, 0.5877, 0.873], ["O", 0.1314, 0.8016, 0.7074], ["O", 0.9949, 0.0024, 0.96], ["O", 0.9203, 0.7793, 0.7844], ["O", 0.3174, 0.0627, 0.6708], ["O", 0.9069, 0.7981, 0.7253], ["La", 0.7475, 0.3336, 0.709], ["Ga", 0.8333, 0.8315, 0.7565], ["O", 0.5795, 0.7861, 0.8203], ["Ga", 0.4346, 0.9667, 0.7491], ["Ga", 0.6826, 0.4891, 0.9439], ["N", 0.5034, 0.6989, 0.9034], ["O", 0.1948, 0.3454, 0.9611], ["O", 0.5255, 0.3816, 0.7228], ["Ga", 0.148, 0.0018, 0.9421], ["Ga", 0.4952, 0.7059, 0.7569], ["O", 0.8641, 0.1795, 0.6224], ["N", 0.6713, 0.8212, 0.9609], ["O", 0.1553, 0.3418, 0.6218], ["O", 0.3712, 0.3547, 0.7668], ["O", 0.1558, 0.903, 0.8526], ["O", 0.998, 0.5106, 0.9648], ["La", 0.6973, 0.6507, 0.8145], ["O", 0.1007, 0.6943, 0.8062], ["N", 0.5959, 0.0762, 0.9106], ["La", 0.7974, 0.023, 0.6605], ["O", 0.7333, 0.9478, 0.7108], ["Ga", 0.6366, 0.4994, 0.7556], ["O", 0.412, 0.1789, 0.858], ["Ga", 0.9952, 0.3527, 0.64], ["O", 0.3591, 0.1684, 0.6213], ["N", 0.6606, 0.6661, 0.6791], ["O", 0.4662, 0.0119, 0.7128], ["Ga", 0.4057, 0.6152, 0.8192], ["N", 0.1255, 0.3453, 0.7383], ["Ga", 0.3356, 0.3207, 0.9467], ["O", 0.9703, 0.4897, 0.6219], ["Ga", 0.2716, 0.7375, 0.7916], ["O", 0.9134, 0.1043, 0.824], ["O", 0.988, 0.6058, 0.874], ["La", 0.369, 0.8811, 0.9306], ["Ga", 0.5868, 0.7776, 0.699], ["O", 0.5127, 0.4859, 0.9593], ["La", 0.3474, 0.239, 0.81], ["N", 0.3333, 0.606, 0.7825], ["N", 0.1877, 0.9619, 0.9069], ["O", 0.6316, 0.3953, 0.6689], ["Ga", 0.9926, 0.5724, 0.8345], ["O", 0.9334, 0.2728, 0.8931], ["La", 0.4744, 0.0144, 0.8575], ["Ga", 0.7667, 0.1044, 0.8938], ["Ga", 0.8199, 0.974, 0.9436], ["Ga", 0.8543, 0.7339, 0.6906], ["O", 0.4326, 0.1329, 0.762], ["O", 0.2046, 0.1346, 0.7197], ["Ga", 0.5332, 0.4722, 0.6893], ["O", 0.2989, 0.1493, 0.9628], ["N", 0.7385, 0.2052, 0.746], ["Ga", 0.1313, 0.7863, 0.8856], ["Ga", 0.0485, 0.1539, 0.7307], ["O", 0.2741, 0.5865, 0.8455], ["Ga", 0.0953, 0.6593, 0.681], ["Ga", 0.8067, 0.4509, 0.6468], ["Ga", 0.0949, 0.3981, 0.7043], ["O", 0.7043, 0.0698, 0.8576], ["N", 0.6478, 0.675, 0.7636], ["O", 0.3546, 0.678, 0.9598], ["Ga", 0.3658, 0.2322, 0.7398], ["N", 0.8967, 0.3812, 0.8278], ["Ga", 0.3373, 0.6445, 0.8817], ["O", 0.1429, 0.8623, 0.6194], ["Ga", 0.0139, 0.6702, 0.9496], ["Ga", 0.7189, 0.3646, 0.8207], ["Ga", 0.2241, 0.0766, 0.8741], ["Ga", 0.514, 0.6934, 0.9422], ["Ga", 0.5671, 0.9343, 0.8023], ["O", 0.9015, 0.6819, 0.8342], ["N", 0.377, 0.3817, 0.665], ["O", 0.5618, 0.8594, 0.6674], ["O", 0.4528, 0.954, 0.6213], ["Ga", 0.0543, 0.8448, 0.8162], ["O", 0.2256, 0.4679, 0.895], ["O", 0.2048, 0.2161, 0.8586], ["O", 0.7912, 0.5186, 0.7365], ["N", 0.9118, 0.0343, 0.7587], ["Ga", 0.3072, 0.9203, 0.694], ["O", 0.6634, 0.354, 0.6201], ["O", 0.8383, 0.6443, 0.9609], ["Ga", 0.6913, 0.8043, 0.8913], ["O", 0.0067, 0.0154, 0.6216], ["O", 0.7027, 0.5091, 0.9073], ["La", 0.0654, 0.4111, 0.9277], ["O", 0.8254, 0.6821, 0.621], ["O", 0.4519, 0.4805, 0.8288], ["O", 0.7154, 0.6909, 0.8678], ["O", 0.9137, 0.6223, 0.669], ["O", 0.947, 0.8956, 0.6687], ["O", 0.5017, 0.03, 0.9663], ["O", 0.115, 0.6757, 0.9201], ["O", 0.3499, 0.2832, 0.9121], ["Ga", 0.013, 0.1062, 0.7938], ["O", 0.3588, 0.6389, 0.6233], ["La", 0.0198, 0.6851, 0.7476], ["Ga", 0.8003, 0.1776, 0.8266], ["O", 0.156, 0.2946, 0.8], ["O", 0.6828, 0.8318, 0.622], ["Ga", 0.2358, 0.4152, 0.7691], ["O", 0.0007, 0.1881, 0.6927], ["N", 0.8249, 0.9734, 0.9051], ["O", 0.0244, 0.5175, 0.7083], ["O", 0.8168, 0.1484, 0.9596], ["O", 0.3142, 0.8012, 0.8831], ["N", 0.5624, 0.9059, 0.7634], ["Ga", 0.6604, 0.6714, 0.6385], ["Ga", 0.412, 0.796, 0.6452], ["Ga", 0.4982, 0.3378, 0.6391], ["N", 0.6308, 0.1378, 0.809], ["O", 0.1504, 0.848, 0.9637], ["La", 0.0907, 0.3303, 0.8528], ["O", 0.6758, 0.4393, 0.851], ["N", 0.636, 0.3929, 0.7888], ["O", 0.1259, 0.0287, 0.804], ["Ga", 0.6535, 0.1581, 0.9449], ["O", 0.1487, 0.4585, 0.6669], ["O", 0.5267, 0.5089, 0.6199], ["Ga", 0.7397, 0.038, 0.7452], ["Ga", 0.3108, 0.9756, 0.6379], ["Ga", 0.9793, 0.8452, 0.6343], ["O", 0.6719, 0.3298, 0.9607], ["O", 0.3881, 0.8731, 0.816], ["O", 0.2626, 0.8224, 0.7596]]}, "definitions": "The barrier for holes is the channel's valence edge less the insulator's, and that for electrons is the insulator's conduction edge less the channel's. By our own rule, the glass's valence edge passes over one filled level for every 20 anions, which in oxides usually puts it 0.2 to 0.7 eV under the highest, and with nitrogen can put it further. Its conduction edge passes over up to as many empty levels that are spread over fewer than ten atoms.", "run_times": ["r²SCAN and HSE06 on the channel's crystal (4 atoms): 11 s on 16 vCPUs (Intel Xeon).", "melt, quench and vibrations of the glass with PET-MAD, 6 runs (118 atoms): 1,920 to 2,271 s each on 4 vCPUs (AMD EPYC).", "r²SCAN relaxation of the glass in the DFT code, 6 runs (118 atoms): 245 to 579 s each on 16 vCPUs (AMD EPYC, Intel Xeon).", "levels of the glass in the DFT code, once with HSE06 and twice with dielectric-dependent PBE0, 6 runs (118 atoms): 449 to 934 s each on 16 vCPUs (AMD EPYC, Intel Xeon).", "melt and quench of the insulator on the channel with PET-MAD, 10 runs (306 atoms): 1,355 to 2,861 s each on 16 vCPUs (AMD EPYC).", "r²SCAN relaxation of the stack in the DFT code, 10 runs (396 atoms): 473 to 1,225 s each on 16 vCPUs (AMD EPYC, Intel Xeon)."]}